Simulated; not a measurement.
{"formula": "ZrTa2Al", "space_group": "P4mm", "property": "plasma frequency and Fermi velocity", "method": {"name": "r²SCAN", "program": "The DFT code and BoltzTraP2 26.3.1", "known_error": "In our tests on 28 metals, its plasma frequencies missed the measured ones by 13% in the median and were mostly too high, most of all in the magnets Fe and FeSn, at 1.7 and 2.6 times the measured."}, "notes": ["BoltzTraP2 interpolated the bands from 252 irreducible k-points. The sums over the Fermi surface are at 300 K, without spin–orbit coupling. The plasma frequency is Drude's, unscreened. All electrons are taken to have one mean free path λ, which isn't calculated. Correlations that make electrons heavier are left out."], "values": {"plasma_frequency_eV": 4.15, "rms_fermi_velocity_1e5_m_per_s": 4.21, "resistivity_times_mean_free_path_1e-16_ohm_m2": 12.5, "lowest_plasma_frequency_eV": 3.45, "highest_plasma_frequency_eV": 4.46, "resistivity_times_mean_free_path_along_best_axis_1e-16_ohm_m2": 11.1, "resistivity_times_mean_free_path_along_worst_axis_1e-16_ohm_m2": 16.6}, "structure": {"cell": {"a": 3.419, "c": 6.389}, "sites": [["Zr", "1a", 0, 0, 0], ["Ta", "1a", 0, 0, 0.4956], ["Ta", "1b", 0.5, 0.5, 0.2685], ["Al", "1b", 0.5, 0.5, 0.7277]], "relaxed_in": "r²SCAN", "starting_structure": "a calculated one from the Alexandria database"}, "ground_state": {"method": "r²SCAN", "program": "dft", "energy_above_hull_meV_per_atom": 104, "magnetic_order": "none"}, "notes_on_the_results": {"notes": ["The plasma frequency is 4.46 eV in the ab plane and 3.45 along c, with a root mean square of 4.15. On their own k-mesh, these sums have 0.69 states per eV and atom at the Fermi level.", "The resistivity times λ is 11.1 × 10⁻¹⁶ Ω m² in the ab plane and 16.6 along c, with a harmonic mean of 12.5."]}, "run_times": {"this_property": ["r²SCAN single point with band energies, 3 runs (4 atoms, 576 k-points): from 18 s (bands at 105 k-points) to 34 s (bands at 320 k-points) on 4 vCPUs (Intel Xeon), summing to 77 s.", "BoltzTraP2, band interpolation and Boltzmann transport, 2 runs (4 atoms, 5 bands): 4 s (105 irreducible k-points) and 5 s (252 irreducible k-points) on 4 vCPUs (AMD EPYC).", "Together these used 5.7 vCPU-minutes."]}}